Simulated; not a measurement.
{"formula": "SrAuZn", "space_group": "P-6m2", "property": "optical response and colour of a metal", "method": {"name": "r²SCAN", "program": "dft", "known_error": "In our tests on 21 metals, its reflectance near 633 nm missed the measured one by 4 percentage points in the median, but by 19 to 28 in copper, TiN and AuAl₂, and in an earlier test by 38 in VN."}, "notes": ["The spectrum is that of independent particles, without local fields or spin–orbit coupling. The free electrons' damping isn't calculated, but taken as 0.1 eV. The transitions between bands are smeared by 0.1 eV, and their lifetimes, which would smooth peaks and dips, are left out.", "A reflectance is a flat surface's at normal incidence, and the colour is that of its mirror reflection in daylight. They and ε are means over polarisations. The film is free-standing and has that mean ε, and the sunlight is AM1.5G. The sphere is far smaller than the wavelength, and a value for a range is a mean over photon energy. The dip is the lowest clear local minimum from 390 to 750 nm, and its place is only rough.", "r²SCAN puts the filled d bands of Au too high, so any transitions from them begin too low, in a true metal by some tenths of an eV.", "The lowest plasmon is taken as the first energy at which ε₁ rises through zero with an ε₂ under 2, or under 5 if that zero is sharp. The strongest peak of energy loss can lie far higher."], "caution": "The crystal's structure or ground state is in some doubt; see the notes after the results.", "structure": {"cell": {"a": 4.524, "c": 4.25}, "sites": [["Sr", "1a", 0, 0, 0], ["Au", "1d", "1/3", "2/3", 0.5], ["Zn", "1f", "2/3", "1/3", 0.5]], "relaxed_in": "r²SCAN", "starting_structure": "a calculated one from the Alexandria database"}, "values": {"unscreened_plasma_energy_of_free_electrons_eV": 5.59, "least_unscreened_plasma_energy_over_polarisations_eV": 4.3, "polarisation_of_plasmon_and_onset": "across c", "lowest_plasmon_eV": 4.21, "interband_onset_eV": null, "width_of_clear_window_above_plasmon_eV": 0.0, "reflectance_percent": {"450 nm": 59, "550 nm": 56, "633 nm": 54, "650 nm": 56}, "permittivity_at_633_nm": {"ε1": -7.2, "ε2": 13}, "dip_in_reflectance": {"wavelength_nm": 610, "reflectance_percent": 52}, "interband_ε2": {"0.5 eV": 71, "0.75 eV": 25, "1 eV": 9.5, "1.25 eV": 6.7, "1.5 eV": 14, "2 eV": 13, "3 eV": 4.0, "5 eV": 4.3}, "plasmonic_quality_−ε1/ε2_at_633_nm": 0.54, "colour_CIELAB": {"L*": 79, "a*": -1, "b*": -4, "C*": 4}, "sunlight_absorbed_by_an_opaque_piece_percent": 32, "daylight_through_a_10_nm_film_percent": 36, "width_of_hyperbolic_range_eV": 0.0, "absorption_of_a_small_sphere_in_water_um2_per_um3": {"400 to 700 nm": 23, "700 to 1350 nm": 9.4}, "mean_interband_ε2_from_800_to_2500_nm": 21}, "ground_state": {"method": "r²SCAN", "program": "dft", "energy_above_hull_meV_per_atom": 0, "magnetic_order": "none"}, "notes_on_the_results": {"notes": ["The free electrons' plasma energy is 5.59 eV (6.1 across c and 4.3 along c). The plasmon is given for light polarised across c, where the crystal conducts best. With the transitions between bands, the lowest plasmon lies at 4.21 eV, where that polarisation's ε₁ rises through zero and ε₂, with the free electrons' part, is 1.1. By axis, the lowest plasmons are: 4.21 eV across c and none under 8 eV (a zero at 2.01 eV is too damped) along c.", "Up to 8 eV, the mean ε₂ of the transitions between bands has local peaks of 70 at 0.5 eV, 14 at 1.6 eV and 4.7 at 5.4 eV. For light polarised across c, the ε₂ of the transitions between bands is already over 1 at 0.3 eV, the lowest energy that is looked at, so no onset is given. It is over 1 at the plasmon, so no clear window, in which it would stay under 1, opens there.", "At 633 nm, by axis, ε is −10 + 19i across c and −0.72 + 2.5i along c. Depending on the polarisation, it reflects 65% across c and 30% along c, a contrast of 35 points.", "Between 0.5 and 5 eV, a small sphere of it in water absorbs with its most prominent peak at 3.58 eV, where its cross-section for each volume is 210 μm² per μm³ and ε is −3.3 + 1.3i for the polarisation that absorbs most. The sphere's plasmon needs ε₁ near −3.5 and a small ε₂.", "From 5.47 eV to 6.79 eV, ε₁ is negative for one polarisation and positive for another, and that is the widest of several such stretches. But to count as hyperbolic it has to be larger in size than ε₂ in both, and no such range is 0.05 eV wide. Within that stretch it comes nearest at 6.02 eV, where ε is −1.3 + 4.1i across c and 1.3 + 4.2i along c.", "The remaining notes are on the crystal's structure and ground state.", "Learned potentials relaxed some other structures of this formula and put them higher, and DFT didn't calculate them, so one may still be lower."]}, "run_times": {"this_property": ["r²SCAN single point with independent-particle optics (3 atoms, 10×10×10 k-mesh, 49 bands, k·p interpolation between the k-points): 26 s on 4 vCPUs (Intel Xeon)."]}}